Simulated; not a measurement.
{"formula": "CsH2PO2", "space_group": "Pnma", "property": "lattice thermal conductivity", "of": {"temperature_K": 300}, "method": {"name": "the phonons' Boltzmann equation with three-phonon, four-phonon and isotope scattering, and wave-like tunnelling between branches, on forces from r²SCAN", "program": "The DFT code, phono3py 4.13 and FourPhonon 1.3, with our own scripts for the force constants", "known_error": "In our tests near 300 K, some in PBEsol, crystals that were too anharmonic for this method or had imaginary modes came out at 0.3 to 4 times the measured value."}, "notes": ["Wavevectors q are in the reciprocal axes of the conventional cell.", "The remaining notes are on the crystal's structure and ground state.", "The gap in r²SCAN is typically 20 to 30% too narrow, by our tests."], "caution": "Some of these results are doubtful; see the notes after them.", "values": {"conductivity_W_per_m_K": null}, "structure": {"cell": {"a": 8.386, "b": 6.719, "c": 7.878}, "sites": [["Cs", "4c", 0.1317, 0.25, 0.1393], ["H", "4c", 0.2456, 0.25, 0.551], ["H", "4c", 0.4833, 0.25, 0.9424], ["P", "4c", 0.1167, 0.25, 0.6693], ["O", "8d", 0.1194, 0.057, 0.766]], "relaxed_in": "r²SCAN", "starting_structure": "a measured one from the Crystallography Open Database"}, "ground_state": {"method": "r²SCAN", "program": "dft", "energy_above_hull_meV_per_atom": 41, "magnetic_order": "none"}, "notes_on_the_results": {"notes": ["The conductivity isn't settled, since the calculation gives its phonons a mean width of 84.2% of their frequencies, counting none as over 100%, which is too wide for the method, whose limit is 8%. That width may be the method's error, since the crystal has stiff bonds, with phonons up to 2335 cm⁻¹, and where such bonds swing, as in a molecular ion, this method can overstate four-phonon scattering. Without four-phonon scattering, whose calculated rates are unsure once they are so high, the mean width would be 6.2%. The fitted force constants give no imaginary phonon.", "The solution itself came to 2.94 W/(m K), as a mean over directions. That and the figures below may be far off, and count as no values. In our tests, crystals that were too anharmonic mostly came out at 0.4 to 0.9 times their measured conductivities, but CuI at 4 times. The force constants were fitted to the forces in 58 randomly displaced supercells, with Born charges found by perturbation theory with r²SCAN.", "By direction, the solution came to 3.12 W/(m K) along a, 2.83 along b and 2.87 along c.", "The heat capacity is 1.32 MJ/(m³ K). In displacements as large as classical thermal motion's, the cubic forces are 17% of the harmonic ones. The strongest bonds set that figure, which says little of a loosely held atom. Over all the modes, most of which carry little heat, the phonons' widths are on average 84.2% of their frequencies, and would be 6.2% without four-phonon scattering. Four-phonon collisions make 84% of the scattering of those that carry the heat.", "Half of the heat is carried by phonons below 21 cm⁻¹, and nine tenths below 60, in a spectrum that reaches 2335 and whose widest gap runs from 1252 to 2279. Half is carried by free paths of over 0.79 nm, in modes that hold 0.63% of the heat capacity. Half is carried by phonons that are faster than 1.1 km/s, and half by those that live longer than 0.58 ps. These medians follow whichever modes still carry the heat, so more scattering can raise them.", "By frequency, in steps of 20 cm⁻¹ from zero, the shares of the heat are 47, 29, 14, 3, 0, 1, 1, 0 and 0%, with 5% above 180. By branch, counted from the lowest at each wavevector, the first 6 carry 12, 27, 26, 3, 3 and 3%, and the other 66 together 25%.", "These are the 8 modes with the largest shares of the heat on this mesh of 245 wavevectors, each with its number of equivalent wavevectors, its frequency, speed and lifetime, and their joint share: branch 3 at q = (0, 0, 1/7), ×2, 14 cm⁻¹, 2.2 km/s, 3.5 ps, 7.5%; branch 3 at q = (1/5, 0, 0), ×2, 17 cm⁻¹, 1.9 km/s, 3.2 ps, 7.4%; branch 2 at q = (0, 0, 1/7), ×2, 6 cm⁻¹, 1.1 km/s, 13 ps, 6.1%; branch 1 at q = (1/5, 1/7, 0), ×4, 10 cm⁻¹, 0.97 km/s, 3.9 ps, 3.6%; branch 2 at q = (1/5, 0, 0), ×2, 7 cm⁻¹, 0.91 km/s, 6.4 ps, 3.4%; branch 3 at q = (0, 1/7, 0), ×2, 21 cm⁻¹, 2.3 km/s, 1.1 ps, 3.0%; branch 2 at q = (1/5, 0, 1/7), ×4, 12 cm⁻¹, 1.3 km/s, 1.5 ps, 2.5%; branch 2 at q = (0, 1/7, 0), ×2, 8 cm⁻¹, 1.1 km/s, 3.7 ps, 2.4%. The modes nearest Γ also stand for the longer waves that the mesh misses, so their shares, and those of the lowest frequencies, depend on the mesh. The four-phonon rates are sampled at random, so the lifetime and share of a mode that is scattered mostly that way can be far off.", "It would be 15% higher without four-phonon scattering, the same with one isotope of each element, and the same by relaxation times. Tunnelling between modes gives 99% of it, or 2.9 W/(m K), which is left out of the shares of the heat above. In grains of 100 nm, whose walls scatter every phonon, it is 2.94 W/(m K), or 100% as much. That includes 2.9 W/(m K) of tunnelling, which was calculated again with the walls' scattering added to the modes' widths. Of the heat in those grains, tunnelling aside, half is carried below 21 cm⁻¹ and nine tenths below 61, and the lowest three branches carry 64%. With tunnelling, the conductivity within such a grain is 3.12 W/(m K) along a, 2.83 along b and 2.87 along c. Tunnelling isn't calculated again for the mean values without four-phonon scattering and with one isotope of each element, but is held at 2.9 W/(m K).", "By the fitted force constants, the lowest optical mode at Γ is 28 cm⁻¹, moving the atoms mostly along b, with 56% of its kinetic energy on Cs, 23% on P and 19% on O; and the lowest mode of the waves that double the cell, at q = (1/2, 0, 0), is 18 cm⁻¹, moving the atoms mostly along c, with 69% of its kinetic energy on Cs, 15% on O and 15% on P. Under 40 cm⁻¹ the fit can be off by tens of cm⁻¹, and can hide a weak instability. A mode can be low because its atoms are heavy, so these shares needn't show which atom is held most loosely.", "At 300 K its phonons are strongly damped. Heat then also shifts their frequencies, which is left out, and can change the value by a third or more. The widths and the four-phonon share may be too high, and the conductivity too low, since the crystal has stiff bonds, with phonons up to 2335 cm⁻¹, and where such bonds swing, as in a molecular ion, this method can overstate four-phonon scattering. Hydrogen's zero-point motion is large, and its effect on the force constants is left out. In our test, r²SCAN gave LiH 1.5 times its measured conductivity, and NaH 3 times a pressed pellet's.", "A separate calculation of its harmonic spectrum, by frozen waves, found no imaginary mode at its own wavevectors."]}, "run_times": {"this_property": ["Drawing of randomly displaced supercells: 2 s on 4 vCPUs (AMD EPYC).", "r²SCAN single point, 62 runs: from 5 s (96 atoms, 2 k-points) to 22 s (120 atoms, 6 k-points) on 16 vCPUs (AMD EPYC), summing to 13 min.", "r²SCAN DFPT permittivity and Born charges with their ground state (24 atoms, 24 k-points, further k-points of its own for the field's response): 8 s on 16 vCPUs (AMD EPYC).", "phono3py and FourPhonon, phonon Boltzmann transport with three-phonon scattering and randomly sampled four-phonon processes, after a fit of force constants to given forces (24 atoms, 245 three-phonon q-points): 4.5 min on 16 vCPUs (AMD EPYC).", "Together these used 4.6 vCPU-hours."]}}